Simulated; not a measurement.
{"formula": "Zn3TeS2", "space_group": "Cc", "property": "point defect", "of": {"defect": "Te on S's site", "site": ["S", "4a", 0.4005, 0.2568, 0.6369]}, "method": {"name": "HSE06 supercell at one k-point, with the atoms held where r²SCAN left them after a search in PBEsol, and corrected for its size", "program": "VASP 6.6.1, with our DFT code for the band gap and the permittivities, and pydefect 0.10.1 for the correction"}, "notes": ["An electron that might trap itself beside it wasn't sought. Only the nearest neighbours are listed, so longer bonds may be left out.", "The remaining notes are on the crystal's structure and ground state.", "The gap in r²SCAN is typically 20 to 30% too narrow, by our tests."], "caution": "Some of these results are doubtful; see the notes after them.", "values": {"host_band_gap_eV": 2.58, "stable_charges": [0], "transition_levels": []}, "structure": {"cell": {"a": 6.892, "b": 11.947, "c": 6.883, "beta": 109.35}, "sites": [["Zn", "4a", 0, 0.0813, 0], ["Zn", "4a", 0.0364, 0.2355, 0.5024], ["Zn", "4a", 0.0448, 0.3992, 0.0326], ["Te", "4a", 0.4021, 0.0859, 0.1348], ["S", "4a", 0.4005, 0.2568, 0.6369], ["S", "4a", 0.4021, 0.4171, 0.1359]], "relaxed_in": "r²SCAN", "starting_structure": "a calculated one from the Alexandria database"}, "ground_state": {"method": "r²SCAN", "program": "our DFT code", "energy_above_hull_meV_per_atom": 42, "magnetic_order": "none"}, "notes_on_the_results": {"notes": ["Charges from +2 to −2 were calculated, in a supercell of 48 atoms whose images lie 10.5 Å apart. There, at one mean-value k-point, away from Γ, VASP relaxed 17 defect structures with PBEsol, and then, with r²SCAN, the best at each charge that the defect held. A relaxation stops, often at its first step in the second functional, once it is predicted to gain under 4 meV more in the first or 8 meV in the second, and that gain is counted. One that runs out of steps may have up to 50 meV left. The size correction (after Kumagai and Oba) uses a static permittivity of 9.6 to 9.7 by axis. Of two sites it is on the one that is lowest at a charge of 0, by 0.02 eV in PBEsol. Its other charges were started only there, and on another site its levels may differ.", "VASP then ran HSE06 on two of the defect's structures and on the perfect cell, with the atoms held. Those are the states that were stable in r²SCAN or might become so, and the hybrid hasn't tested any other charge. The valence-band top is the perfect cell's highest level, moved by r²SCAN's step from its k-point to the true top, and the gap of 2.6 eV is HSE06's by our DFT code. These values leave out spin–orbit coupling, which narrows the ground state's gap by 0.10 eV.", "A carrier is widely spread in the hybrid. In so small a cell its exchange with itself and the size correction then make its level too deep, so that isn't settled.", "A charge of +1 isn't counted, since its last carriers are probably the band's own, which only so small a cell holds near the defect.", "As the Fermi level rises through the gap, the defect's charge seems to go from +1 to 0. (+1/0) isn't settled, and came out 0.01 eV above the valence-band top and 2.56 eV below the conduction-band bottom. No negative state was found to be stable in the gap.", "Counting from the valence-band top, the study from r²SCAN's energies, in the same gap, has no level in the gap.", "At a charge of 0, it has 4 Zn at 2.56 to 2.61 Å, where S had 4 Zn at 2.34 to 2.38 Å. At a charge of +1, with one unpaired electron and 57% of the atoms' spin on six Te, it has 4 Zn at 2.55 to 2.63 Å, where S had 4 Zn at 2.34 to 2.38 Å.", "At a charge of +1 a carrier has a wide orbital, which in so small a cell gains up to 0.12 eV too much by exchange with itself, so it may be bound that much less.", "HSE06 often makes so wide a gap too narrow, by a few tenths of an eV or, in the widest, by over 2 eV, so levels may lie further from one edge or both than is given, and one just inside the true gap may be missed."], "on_the_method": {"known_error": "This sort of defect wasn't checked systematically, but donors' levels deeper than 0.1 eV were 0.3 eV from measured ones on average, and anion vacancies' 0.5 eV."}}, "run_times": {"this_property": ["Our DFT code, r²SCAN single point (12 atoms, 36 k-points): 11 s on 4 vCPUs (Intel Xeon 6975P-C).", "Our DFT code, HSE06 single point (12 atoms, 36 k-points): 83 s on 16 vCPUs (Intel Xeon).", "Our DFT code, r²SCAN single point with band energies (12 atoms, 80 k-points, bands at 4 k-points): 13 s on 4 vCPUs (Intel Xeon 6975P-C).", "Our DFT code, r²SCAN DFPT Γ-point phonons, permittivity and Born charges with their ground state (12 atoms, 4×4×4 k-mesh, further k-points of its own for the field's response): 1.8 min on 16 vCPUs (AMD EPYC).", "pydefect, finite-size charge corrections, 16 runs: 1 to 2 s each on 4 vCPUs, summing to 31 s.", "Its runs, timed or not, include those on the perfect crystal, and the semilocal search for the defect's structures."]}}